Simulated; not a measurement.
{"formula": "Cu15AuZn4", "space_group": "P4/mmm", "property": "orbital make-up of the electronic states", "method": {"name": "r²SCAN, with Löwdin's projections of the states", "program": "our DFT code", "known_error": "In our tests on 61 crystals, our DFT code and VASP agreed within 0.05 eV on a centre and 1 point on a share nine times in ten, but another choice of orbitals often changes a share by 10 to 60% of itself, and typically moves a centre by 0.1 eV, or by 0.3 for an early metal's d and 0.7 for a metal's p."}, "notes": ["Our DFT code projects the states on free atoms' orbitals, made orthogonal by Löwdin's method, and our own script averages over energy, so counts and shares are approximate.", "A shell's centre is the mean energy of the middle 80% of its filled states, over all its element's atoms, and its marks are the means around their 10% and 90% points. Its count includes its share of the bonds, so a formally empty shell has one too.", "In our tests against measurement (in arXiv:1505.05245 and arXiv:2007.11150), r²SCAN put the d states of Zn and Cd 1.6 to 3.2 eV too high.", "Energies are from the Fermi level, and states are counted down to −12 eV, or −17 for Zn 3d. A shell may have gaps between its marks, so its centre is a mean and needn't be a level. Weight in a distant band can pull a mark far out, and the centre too.", "Densities of states are of both spins, and are converged to about 5%, except beside narrow peaks and in dips. Those at the Fermi level are averaged over about 0.1 eV, so beside a steep edge they take in its tail.", "These states are calculated without spin–orbit coupling, which would split Au 5d."], "caution": "Some of these results are doubtful; see the notes after them.", "structure": {"cell": {"a": 3.656, "c": 18.172}, "sites": [["Cu", "1a", 0, 0, 0], ["Cu", "2e", 0, 0.5, 0.5], ["Cu", "2g", 0, 0, 0.2053], ["Cu", "2g", 0, 0, 0.4019], ["Cu", "4i", 0, 0.5, 0.1063], ["Cu", "4i", 0, 0.5, 0.3032], ["Au", "1c", 0.5, 0.5, 0], ["Zn", "2h", 0.5, 0.5, 0.2039], ["Zn", "2h", 0.5, 0.5, 0.4014]], "relaxed_in": "r²SCAN", "starting_structure": "a calculated one from the Alexandria database"}, "values": {"filled_shells": {"Cu 3d": {"electrons_per_atom": 9.8, "centre_eV": -3.14, "lower_mark_eV": -4.6, "upper_mark_eV": -2.0}, "Au 5d": {"electrons_per_atom": 9.7, "centre_eV": -5.26, "lower_mark_eV": -6.5, "upper_mark_eV": -2.4}, "Zn 3d": {"electrons_per_atom": 10.0, "centre_eV": -7.73, "lower_mark_eV": -7.9, "upper_mark_eV": -7.0}}, "states_at_the_fermi_level_per_eV_per_atom": 0.26, "mean_states_per_eV_per_atom_in_ranges_from_the_fermi_level": {"−1.5 to 0 eV": 0.31, "−0.3 to 0 eV": 0.27, "0 to 0.3 eV": 0.27, "0 to 1.5 eV": 0.25}, "shares_at_the_fermi_level_percent": {"Cu 3d": 25, "Au 5d": 1, "the rest": 74}, "states_at_the_fermi_level_per_eV_per_atom_of_its_element": {"Cu 3d": 0.086, "Au 5d": 0.075, "Zn 3d": 0.006}}, "ground_state": {"method": "r²SCAN", "program": "our DFT code", "energy_above_hull_meV_per_atom": 5, "magnetic_order": "none"}, "notes_on_the_results": {"notes": ["Within 1.5 eV of the Fermi level the density of states, per eV and atom and averaged over about 0.1 eV, is highest (0.42) at −1.40 eV. Within 1.5 eV of the Fermi level it is lowest (0.21) at +1.25 eV.", "The rest of the states lies in shells that aren't named, such as most elements' outer s, or in no orbital, as between the atoms. At the Fermi level it is so large that the named shells are a poor description. Most metals' empty p shells aren't projected on, so their neighbours' counts and shares take in part of that weight."]}, "run_times": {"this_property": ["Our DFT code, r²SCAN single point with density of states (20 atoms, 300 k-points, 1,296-point k-mesh for the density of states): 2.1 min on 16 vCPUs (Intel Xeon)."]}}